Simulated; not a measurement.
{"step": "a step that breaks Y9–O72, Y37–O44 and Si130–O173 and forms Y9–O44, Y25–O72, Y34–O196 and O173–H206, which the search gave in place of Si–O + a free H atom → Si• + H–O", "site": "one of the stack's own Si–O bonds", "place": "0.7 Å into the amorphous SiO₂ from interface 1, amorphous Y₂O₃ under amorphous SiO₂", "stack": "amorphous Y₂O₃ on amorphous SiO₂", "model": "The clean cell has 205 atoms and is 11.0 × 11.0 Å in the plane. It repeats 12 Å of amorphous Y₂O₃ and 13 Å of amorphous SiO₂, with no vacuum. The periodic stack has 12 Å of amorphous Y₂O₃ and 13 Å of amorphous SiO₂, with two abrupt interfaces and no hydrogen. Both glasses were melted and quenched together, with walls to keep their cations from mixing, on the learned potential NEP89, and then annealed on the learned potential PET-MAD, while a restraint kept the layers from polarising along the normal. This one was chosen from 8 that r²SCAN relaxed, by their energies, gaps, built-in fields and odd coordinations. r²SCAN aged it by keeping whichever of 770 local disturbances lowered it, and relaxed its atoms and its period at a fixed area. The disorder of so small a cell leaves a built-in field of about 0.5 V/nm in the amorphous Y₂O₃, in r²SCAN. It is one model of many possible local structures.", "method": "Plane-wave PAW DFT in our DFT code, with waves that fade out about a cutoff of 510 eV and end at 561, the one k-point (¼, ¼, ¼) and 0.01 eV of Gaussian smearing. A model of springs sketched routes for this step, with its possible partners and the sides from which they meet. PET-MAD and another learned potential followed those, and proposed 4 routes. The meta-GGA r²SCAN took a single point at each one's top, and relaxed the ends of each, with all atoms free in a fixed lattice. It ran a climbing-image nudged elastic band of five inner images on 3 of them, and the one with about the lowest top is given, with a preference for the named bonds and for low ends. The screened hybrid HSE06 then relaxed that route's ends and band again. The values in the double range-separated hybrid HISS and the long-range corrected hybrid LC-ωPBE are single points on HSE06's structures. The values in r²SCAN+rVV10 and the GGA RPBE are single points on r²SCAN's structures. The periodic images of each stage's fitted dipole are removed by this study's own model of layered dielectrics. Every functional's start, top and end were solved with a search for lower electronic states. This is one step at one site of one model, and another mechanism can be lower. The energies have no vibrations, tunnelling or temperature.", "known_errors": "Against 10 measured activation energies of H₂'s reaction with dangling bonds and of the H's loss, with zero-point terms, HSE06 was 0.35 eV off on average (16% of their size). That missed our marks, but beat predicting no change between like cases. The others' mean misses were: HISS 0.36 eV (17%), r²SCAN 0.39 eV (18%). At the Si and Ge of a channel, its barriers counted from H₂ in the gas were on average 0.33 eV too low (21%), and its energies to free an H atom 0.48 eV too high (18%). Some of the measured barriers count from H₂ dissolved in the oxide, which could move that first error by 0.1 eV (6%) either way. Those are all in Si, SiGe, SiC or SiO₂, and no other material's, passivant's or step's energy was checked. In 162 cases drawn at random, a wider search from another seed found a top over 0.1 eV lower in r²SCAN for 11, by up to 1.05 eV (65% of its barrier). In 124 cases, VASP's r²SCAN barrier on the same structures differed by 0.01 eV on average (0.9%).", "notes": ["The path was begun for the named step, so a more direct one between these ends can be much lower.", "In HSE06 and r²SCAN the step between the relaxed ends differs from its name, as Si130–O173 also breaks and Si112–O173 is bonded at both ends.", "In HSE06 and r²SCAN the program warned that an end may lie above its minimum, which would make the barrier from it too low.", "In HSE06 and r²SCAN an atom over 5 Å away moves by over 0.4 Å between the ends, so the energies may include a change in the stack itself.", "The two paths differ in whether Y22–O72 changes, so some of the functionals' spread may come from that."], "conventions": "The reaction energy is the end's less the start's. Each is this route's own local minimum, with the reactants or the products side by side, and their lowest form can lie well under it. Atoms keep their numbers in the clean stack, but for added ones and the site's own H, which follow those, and z runs across the layers. Each near atom is given in one periodic image, so a bond may cross the cell's edge. An IAO charge is an atom's charge in our DFT code's intrinsic atomic orbitals.", "bonds_in_HSE06": {"broken": ["Y9–O72", "Y37–O44", "Si130–O173"], "formed": ["Y9–O44", "Y25–O72", "Y34–O196", "O173–H206"]}, "barrier_eV": {"HSE06": 1.06, "HISS": 1.36, "LC-ωPBE": 1.47, "r²SCAN": 1.04, "r²SCAN+rVV10": 1.04, "RPBE": 0.77}, "reverse_barrier_eV": {"HSE06": 1.72, "HISS": 1.94, "LC-ωPBE": 2.01, "r²SCAN": 1.54, "r²SCAN+rVV10": 1.53, "RPBE": 1.39}, "reaction_energy_eV": {"HSE06": -0.66, "HISS": -0.58, "LC-ωPBE": -0.54, "r²SCAN": -0.5, "r²SCAN+rVV10": -0.49, "RPBE": -0.62}, "eV over the neutral site alone and a free H atom": {"start": {"HSE06": 0.28, "HISS": 0.26, "LC-ωPBE": 0.29, "r²SCAN": 0.1, "r²SCAN+rVV10": 0.01, "RPBE": 0.47}, "top": {"HSE06": 1.34, "HISS": 1.62, "LC-ωPBE": 1.75, "r²SCAN": 1.14, "r²SCAN+rVV10": 1.05, "RPBE": 1.23}, "end": {"HSE06": -0.39, "HISS": -0.32, "LC-ωPBE": -0.26, "r²SCAN": -0.41, "r²SCAN+rVV10": -0.47, "RPBE": -0.15}}, "agreement_of_the_functionals": {"spread_of_the_barrier": "0.70 eV, or 66% of HSE06's barrier", "all_give_the_reaction_energy_one_sign": true}, "paths": {"HSE06": {"distance_along_it_angstrom": [0.0, 1.51, 2.92, 4.28, 5.21, 6.36, 7.29], "uncorrected_energy_eV": [0.0, -0.01, -0.04, 1.06, -0.41, -0.6, -0.65], "lengths_angstrom": {"Y9–O44": [3.43, 2.84, 2.69, 2.59, 2.52, 2.46, 2.46], "Y9–O72": [2.32, 2.63, 3.76, 3.94, 3.95, 4.0, 4.01], "Y25–O72": [3.25, 2.71, 2.2, 2.2, 2.2, 2.2, 2.2], "Y34–O196": [3.53, 3.26, 3.16, 3.0, 2.87, 2.69, 2.68], "Y37–O44": [2.62, 3.37, 3.52, 3.62, 3.71, 3.8, 3.8], "Si130–O173": [1.62, 1.63, 1.63, 1.73, 2.37, 2.79, 2.93], "O173–H206": [2.55, 3.25, 2.78, 1.29, 0.96, 0.96, 0.96]}}, "r²SCAN": {"distance_along_it_angstrom": [0.0, 1.16, 1.99, 2.97, 4.03, 5.01, 6.21], "uncorrected_energy_eV": [0.0, -0.03, 0.04, 1.04, -0.3, -0.43, -0.49], "lengths_angstrom": {"Y9–O44": [3.43, 2.83, 2.77, 2.67, 2.56, 2.48, 2.44], "Y9–O72": [2.37, 2.68, 3.04, 3.18, 3.23, 3.56, 4.11], "Y22–O72": [4.53, 4.34, 4.08, 3.96, 3.9, 3.54, 2.84], "Y25–O72": [3.09, 2.61, 2.37, 2.31, 2.28, 2.22, 2.22], "Y34–O196": [3.58, 3.33, 3.3, 3.16, 2.98, 2.76, 2.69], "Y37–O44": [2.63, 3.36, 3.44, 3.56, 3.7, 3.8, 3.81], "Si130–O173": [1.63, 1.63, 1.63, 1.73, 2.4, 2.76, 2.94], "O173–H206": [2.55, 2.85, 2.41, 1.29, 0.96, 0.96, 0.96]}}}, "hydrogen's_vibrations_in_r²SCAN": {"moving_atoms_with_all_others_held": ["H206"], "harmonic_modes_per_cm": {"start": [267, 325, 558], "top": ["1141i", 363, 746], "end": [419, 795, 3695]}, "zero_point_energy_to_add_eV": {"barrier": {"H": -0.003, "D": -0.002}, "reverse_barrier": {"H": -0.236, "D": -0.167}, "reaction_energy": {"H": 0.233, "D": 0.165}}}, "rates": {"about": "Estimates as (kT/h) exp(−barrier/kT), with any zero-point term above, and with no entropy or tunnelling. They are for atoms that already lie as at that end, so the supply of a reactant isn't in them. A barrier under 0.15 eV has none, nor has a path with no top between its ends, or an end that is held or that lies over a dip. The isotope ratio is from the harmonic partition functions of the modes above. An error of 0.1 eV is a factor of 18 at 125 °C, and of 6 at 400 °C.", "forward at 125 °C": {"log10_per_second": {"HSE06": -0.5, "HISS": -4.3, "LC-ωPBE": -5.7, "r²SCAN": -0.2, "r²SCAN+rVV10": -0.2, "RPBE": 3.2}, "spread_in_decades": 8.9, "rate_over_that_with_D_for_every_moving_H": 1.3}, "forward at 400 °C": {"log10_per_second": {"HSE06": 5.2, "HISS": 3.0, "LC-ωPBE": 2.2, "r²SCAN": 5.4, "r²SCAN+rVV10": 5.4, "RPBE": 7.4}, "spread_in_decades": 5.2, "rate_over_that_with_D_for_every_moving_H": 1.4}, "reverse at 125 °C": {"log10_per_second": {"HSE06": -5.9, "HISS": -8.7, "LC-ωPBE": -9.5, "r²SCAN": -3.6, "r²SCAN+rVV10": -3.5, "RPBE": -1.7}, "spread_in_decades": 7.8, "rate_over_that_with_D_for_every_moving_H": 7.3}, "reverse at 400 °C": {"log10_per_second": {"HSE06": 2.0, "HISS": 0.4, "LC-ωPBE": -0.1, "r²SCAN": 3.4, "r²SCAN+rVV10": 3.5, "RPBE": 4.5}, "spread_in_decades": 4.6, "rate_over_that_with_D_for_every_moving_H": 3.2}}, "electrons_in_HSE06": {"gap of amorphous Y₂O₃, eV": 5.15, "start": {"iao_charges": {"H206": 0.0, "Si112": 1.69, "O173": -0.89}, "hirshfeld_spins": {"H206": 0.71}, "localised orbitals over the valence edge of amorphous Y₂O₃": [{"eV": 0.35, "spin": "up", "filling": 1.0, "largest_shares": {"H206": 0.62, "O196": 0.16}}, {"eV": 5.66, "spin": "down", "filling": 0.0, "largest_shares": {"H206": 0.38}}]}, "top": {"iao_charges": {"H206": 0.1, "Si112": 1.68, "O173": -0.79}, "hirshfeld_spins": {"H206": 0.33, "Si130": 0.16, "O173": 0.12, "Si112": 0.05}, "localised orbitals over the valence edge of amorphous Y₂O₃": [{"eV": 3.02, "spin": "up", "filling": 1.0, "largest_shares": {"H206": 0.41, "O173": 0.16, "Si130": 0.14}}, {"eV": 5.19, "spin": "down", "filling": 0.0, "largest_shares": {"H206": 0.18, "Si130": 0.14, "O173": 0.1, "Y16": 0.06}}]}, "end": {"iao_charges": {"H206": 0.41, "Si112": 1.68, "O173": -0.83}, "hirshfeld_spins": {"Si130": 0.57}, "localised orbitals over the valence edge of amorphous Y₂O₃": [{"eV": 1.18, "spin": "up", "filling": 1.0, "largest_shares": {"Si130": 0.52, "O151": 0.09, "O164": 0.09}}, {"eV": 4.4, "spin": "down", "filling": 0.0, "largest_shares": {"Si130": 0.47, "O151": 0.08, "O164": 0.07}}]}}, "ends_in_HSE06": {"start": [{"atom": "H206", "bonds_angstrom": {}}, {"atom": "Si112", "bonds_angstrom": {"O196": 1.598, "O53": 1.621, "O56": 1.641, "O173": 1.688}, "bond_angles_degrees": [105.0, 105.4, 106.6, 107.0, 110.8, 122.0]}, {"atom": "O173", "bonds_angstrom": {"Si130": 1.624, "Si112": 1.688}, "bond_angles_degrees": [144.8]}], "end": [{"atom": "H206", "bonds_angstrom": {"O173": 0.959}}, {"atom": "Si112", "bonds_angstrom": {"O53": 1.609, "O56": 1.622, "O173": 1.634, "O196": 1.64}, "bond_angles_degrees": [101.1, 104.0, 109.0, 113.0, 114.0, 115.2]}, {"atom": "O173", "bonds_angstrom": {"H206": 0.959, "Si112": 1.634}, "bond_angles_degrees": [117.2]}]}, "near_atoms_in_HSE06_angstrom": {"start": {"H206": [-0.15, -0.83, 0.3], "O173": [-1.2, 1.15, -0.9], "Si112": [-0.24, 0.49, -2.12], "Si130": [-2.5, 0.9, 0.04], "O148": [1.25, -0.37, 2.32], "O196": [0.85, -0.64, -1.83], "O161": [-2.21, 0.45, 1.55], "O66": [2.9, -0.28, 0.36], "Si106": [2.46, 0.47, 1.7], "O67": [1.92, 1.96, 1.41], "O48": [-0.78, -2.84, 1.42], "O53": [0.6, 1.73, -2.77], "O170": [-3.25, -0.23, -0.86], "O54": [-0.44, 3.15, 1.14], "O56": [-1.3, -0.12, -3.21], "O92": [-0.76, -3.33, -1.2], "Si131": [-0.3, -3.83, 0.24], "Si129": [1.01, 3.2, 1.88], "Y37": [1.26, -2.73, -2.3], "O151": [-3.54, 2.15, 0.22], "O164": [-1.84, 4.09, -0.98], "Y16": [-3.28, 0.92, -3.1], "Y3": [2.33, 0.62, -3.95], "Y17": [-0.34, 3.78, -2.65], "O68": [-2.14, 2.71, -3.51], "Y34": [-0.61, -1.43, -4.95], "O44": [1.61, -1.4, -4.53], "Y9": [3.03, 0.15, -7.24], "O72": [3.38, -2.14, -7.19], "Y25": [2.67, -5.07, -8.4]}, "top, those over 0.1 Å from the start": {"H206": [0.0, 0.0, 0.0], "O173": [-0.86, 0.71, -0.65], "Si112": [-0.17, 0.44, -2.24], "O196": [0.96, -0.72, -2.43], "Y37": [1.28, -2.91, -2.16], "Y16": [-3.32, 1.02, -3.08], "O68": [-2.18, 2.8, -3.53], "Y34": [-0.49, -1.4, -4.97], "O44": [1.77, -1.23, -5.33], "Y9": [2.86, 0.27, -7.12], "O72": [3.94, -3.52, -7.18], "Y25": [2.84, -5.01, -8.35]}, "end, those over 0.1 Å from the start": {"H206": [0.15, 0.77, -0.15], "O173": [-0.33, 0.2, -0.75], "Si112": [0.04, 0.29, -2.33], "Si130": [-2.91, 1.17, 0.24], "O148": [1.24, -0.49, 2.25], "O196": [1.13, -0.84, -2.83], "O161": [-2.41, 0.63, 1.68], "O67": [1.83, 1.9, 1.43], "O48": [-0.74, -2.97, 1.44], "O53": [0.72, 1.69, -2.75], "O170": [-3.27, -0.06, -0.79], "Si131": [-0.35, -3.92, 0.21], "Y37": [1.35, -2.97, -2.2], "O151": [-4.23, 2.1, 0.55], "O164": [-1.9, 3.85, -1.04], "Y16": [-3.18, 0.98, -3.08], "Y3": [2.49, 0.61, -4.07], "O68": [-2.09, 2.75, -3.6], "Y34": [-0.35, -1.45, -4.97], "O44": [1.88, -1.27, -5.55], "Y9": [2.92, 0.24, -7.18], "O72": [4.06, -3.61, -7.17], "Y25": [2.88, -5.02, -8.38]}}, "other_routes_in_r²SCAN": ["Its top lies 0.29 eV over the given one's, and in it Si112–O173 doesn't change as named.", "Its top lies 0.00 eV over the given one's, and in it Si112–O173 doesn't change as named."], "run_times": ["r²SCAN relaxation in our DFT code (205 atoms): 38 s on 16 vCPUs (AMD EPYC).", "r²SCAN single point with a search for lower states in our DFT code (205 atoms): 169 s on 16 vCPUs (AMD EPYC).", "sketches of the reaction's routes from a model of springs: 3 s on 2 vCPUs (Intel Xeon).", "searches for saddles and their ends with a learned potential, and not DFT (206 atoms): 57 s on one shared H100.", "r²SCAN single point in our DFT code, 4 runs (206 atoms): 66 to 82 s each on 16 vCPUs (AMD EPYC, Intel Xeon).", "r²SCAN relaxation of a reaction's end in our DFT code, 4 runs (206 atoms): 134 to 419 s each on 16 vCPUs (AMD EPYC, AMD EPYC 9755, Intel Xeon).", "search of the reaction's routes with the learned potential PET-MAD (206 atoms): 945 s on 16 vCPUs (AMD EPYC).", "r²SCAN relaxation of a reaction's end in our DFT code, 4 runs (206 atoms): 14 to 15 s each on one H100.", "r²SCAN elastic band in our DFT code, 3 runs (206 atoms): 104 to 165 s each on one H100.", "r²SCAN single point with a search for lower states in our DFT code, 3 runs (206 atoms): 11 to 12 s each on one H100.", "HSE06 relaxation in our DFT code (205 atoms): 310 s on 16 vCPUs (AMD EPYC).", "HSE06 single point with a search for lower states in our DFT code (205 atoms): 32 s on one H200.", "HSE06 relaxation of a reaction's end in our DFT code, 2 runs (206 atoms): 21 to 23 s each on one H100.", "HSE06 elastic band in our DFT code (206 atoms): 229 s on one H100.", "HSE06 single point with a search for lower states in our DFT code, 3 runs (206 atoms): 31 to 32 s each on one H100.", "HISS single point with a search for lower states in our DFT code, 3 runs (206 atoms): 46 to 49 s each on one H100.", "HISS single point with a search for lower states in our DFT code (205 atoms): 56 s on one H200.", "RPBE single point with a search for lower states in our DFT code, 3 runs (206 atoms): 11 s each on one H100.", "RPBE single point with a search for lower states in our DFT code (205 atoms): 96 s on 16 vCPUs (AMD EPYC).", "r²SCAN+rVV10 single point with a search for lower states in our DFT code, 3 runs (206 atoms): 12 s each on one H100.", "r²SCAN+rVV10 single point with a search for lower states in our DFT code (205 atoms): 117 s on 16 vCPUs (AMD EPYC).", "LC-ωPBE single point with a search for lower states in our DFT code, 4 runs (205 to 206 atoms): 53 to 94 s each on one H100.", "r²SCAN displacements of hydrogen in our DFT code, 3 runs (206 atoms): 295 to 440 s each on 16 vCPUs (AMD EPYC 9755, Intel Xeon 6975P-C)."]}